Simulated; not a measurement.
{"formula": "MnNb3Se6", "space_group": "P6_322", "property": "vacancy", "of": {"defect": "Nb vacancy", "site": ["Nb", "4f", "1/3", "2/3", 0.0008], "ends_as": "Mn on Nb's site beside a vacancy of Mn", "charge": 0}, "method": {"name": "r²SCAN supercell, relaxed in a fixed cell", "program": "dft", "known_error": "In 25 pure metals the vacancy's energy was 0.3 eV from the measured one on average and up to 1.1 eV off; no alloy or metallic compound was checked, and of magnetic compounds only two oxides, whose O vacancies were 0.3 and 0.9 eV too high."}, "notes": ["It is in a ferromagnetic supercell of 60 atoms that repeats every 10.5 Å.", "In the compound the chemical potential of Nb is at most its element's, and wherever it is lower, the vacancy costs less by as much.", "An element's sites are numbered in the order in which the structure lists them.", "The remaining notes are on the crystal's structure and ground state.", "Without a U, r²SCAN can turn an insulating sulfide or selenide with moments into a metal, as r²SCAN did GaV₄S₈ in our tests, though most such metals had no gap in HSE06 either.", "r²SCAN can give a metal moments that are too large, or that the real one lacks, and can choose the wrong order."], "structure": {"cell": {"a": 6.076, "c": 13.158}, "sites": [["Mn", "2c", "1/3", "2/3", 0.25], ["Nb", "2a", 0, 0, 0], ["Nb", "4f", "1/3", "2/3", 0.0008], ["Se", "12i", 0.006, 0.3337, 0.8744]], "relaxed_in": "r²SCAN", "starting_structure": "a calculated one from the Materials Cloud three-dimensional crystals database, as copied in the data set Massive Atomic Diversity"}, "values": {"formation_energy_with_its_atom_put_in_its_element_eV": 3.2, "the_same_with_no_atom_moved_eV": 4.58, "element_as": "bcc Nb (space group Im-3m)", "change_of_net_moment_muB": -2.7}, "ground_state": {"method": "r²SCAN", "program": "dft", "energy_above_hull_meV_per_atom": 0, "magnetic_order": "ferromagnetic"}, "notes_on_the_results": {"notes": ["Of the sites that DFT relaxed, the cheapest is Nb2.", "Relaxing moves the nearest atoms: 6 Se by 0.06 Å inwards on average. One Mn atom moves into the empty site and leaves its own, so the defect is an antisite beside a vacancy of Mn. The distances that shorten by 0.4 Å or more, to under 3.6 Å, are 3 Mn–Se from 5.33 to 2.60 Å and 6 Mn–Nb from 4.81 to 3.56 Å.", "A learned potential (PET-OMat) gave DFT its first guesses, and found no other low minimum by pushing the atoms around this vacancy. The potential also relaxed nearby atoms of other elements into the empty site. Only its lowest result was a further starting structure for DFT, with one Mn moved in from 3.3 Å away. That led to the lowest form. No run began with a new bond between the anions around the site that the Mn left, which might lower the form with the moved Mn. A form with the site still empty could persist behind a barrier, which wasn't calculated. Such a starting structure might lower another site too. Such a search can miss a still lower form. Also relaxed: Nb1, 0.72 eV higher (its largest move is Se's 0.09 Å); Nb2 from its first guess, 1.07 eV higher (its largest move is Mn's 0.20 Å). Part of that comparison is only on the relaxation's coarser k-points."]}, "run_times": {"this_property": ["The learned potential PET-OMat, relaxations of a supercell with a vacancy (59 atoms, 2 defect positions): 39 s on 16 vCPUs (Intel Xeon).", "r²SCAN relaxation in a fixed cell, 2 runs (59 atoms, 16 k-points, spin-polarised, 5 steps): 2.1 to 2.8 min each on 16 vCPUs (AMD EPYC).", "r²SCAN single point, 3 runs (spin-polarised): from 71 s (59 atoms, 16 k-points) to 3.7 min (20 atoms, 432 k-points) on 16 vCPUs (AMD EPYC), summing to 6.8 min.", "r²SCAN single point (20 atoms, 48 k-points, spin-polarised): 58 s on 4 vCPUs (AMD EPYC).", "r²SCAN relaxation in a fixed cell, 2 runs (16 k-points, spin-polarised): 5.4 min (60 atoms, 4 steps) and 11 min (59 atoms, 8 steps) on 16 vCPUs (Intel Xeon).", "r²SCAN single point, 2 runs (59 atoms, 16 k-points, spin-polarised): 4.8 to 5.1 min each on 16 vCPUs (Intel Xeon).", "r²SCAN single point, 2 runs (59 atoms, 144 k-points, spin-polarised): 8.0 to 22 min each on 32 vCPUs (Intel Xeon).", "Together these used 26 vCPU-hours.", "Its runs, timed or not, include those on the perfect crystal, but not any shared ones behind its element's energy.", "Besides those, the learned potential PET-OMat, relaxations with an atom of another element moved into the empty site: 6 min on 16 vCPUs (AMD EPYC), for 64 vacancies at once."]}}